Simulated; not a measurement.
{"step": "CCHCHCHO* → CCHCHCO* + H*", "face": "W(110)", "about": "Part of a network of reactions for the thermal atomic layer deposition of W on itself. The slab was cut from the crystal at rev-vdW-DF2's lattice (a = 3.172 Å), and is 6.7 Å thick, with its lowest 50% of atoms held. In rev-vdW-DF2's tests of this slab with Cl, CO and an adatom, a finer k-mesh than the energies' moved an energy of adsorption by up to 0.04 eV (2.1%), a wider cell (where the site was the same) by 0.010 eV (0.5%), and more held layers by 0.02 eV (0.8%), where the percentages are of those energies' mean size.", "method": "Plane-wave PAW DFT in our DFT code. rev-vdW-DF2 made the structures and vibrations, from starts that learned potentials proposed, and r²SCAN+rVV10, optB88-vdW and RPBE are single points on those structures. optB88-vdW is close kin to rev-vdW-DF2, so their agreement shows little, and RPBE has no dispersion, so it binds large fragments too weakly. A star marks what is adsorbed. Each fragment is alone in its cell on a clean face, where a film that grows is crowded and rough. Energies are electronic, with no zero-point energy unless they say so. The slab is W64, with its lowest 32 atoms held, in a cell of 1.14 nm² by 22.5 Å, with a dipole correction. Its k-mesh is 3×3 for structures and 3×3 for energies, which are extrapolated from a Gaussian smearing of 0.2 eV. Each energy had a search for lower electronic states. rev-vdW-DF2's also tested for a magnet, and the other methods have spin only where it found one. Wavenumbers are with the slab held still, so by the reduced mass the stretch of a bond to one of its atoms is too low, by up to about half where that atom is much the lighter. Reactants and products are each at their lowest found, and apart, from runs that aren't among those timed here. Atoms count as bonded within 1.22 times the sum of their covalent radii plus 0.1 Å, and hollows of different stacking aren't told apart.", "search": "The learned potential PET-MAD began 18 scans and 40 guesses with the bonds half made, and refined the lowest, which it also tried at 24 other places. Another learned potential climbed from 32 copies of the lowest tops. DFT tried 2 of the lowest paths, and a lower one may exist. Moves between sites and conformers are taken to be faster than the step. One calculator jumped between all these structures, which is the likely cause of any warning on its trajectory's energy.", "known_errors": ["Against 15 barriers of small molecules on Ru, Rh, Ir and NiAl, derived from measurements (three are those of functionals that match molecular beams, one of them RPBE), the mean absolute error was 0.41 eV (46% of the mean size) in rev-vdW-DF2, 0.50 (55%) in r²SCAN+rVV10, 0.35 (39%) in optB88-vdW and 0.16 (18%) in RPBE. On average rev-vdW-DF2 put the 7 from the gas 0.56 eV (77%) too low, the 5 splittings on the surface 0.29 eV (31%) too low and the 3 recombinations 0.28 eV (22%) too high. In rev-vdW-DF2, 29 differences between them of over 0.2 eV (0.87 on average) were 58% off, and 86% had the right sign. So rev-vdW-DF2 missed our pass mark (0.2 eV and 25%, with differences under 50% off and 85% right in sign). RPBE met it. Trends between faces are barely tested. No measured case had a halogen, a precursor or a large ligand, or was on Mo or a silicide.", "A random 162 steps were searched again on PET-MAD alone, about three times as hard and from another seed. In rev-vdW-DF2 its top was over 0.1 eV lower (about 14% of a typical barrier) in 24, and that much higher in 11. Only 10 of the lower ones were converged saddles that lead to the products, and those were at most 0.5 eV lower.", "As a test of the program alone, VASP made r²SCAN+rVV10 single points on the same structures for 1099 steps of smaller fragments without spin. Its barriers differed from our DFT code's by a mean 0.004 eV (0.6% of their mean size), and by at most 0.03."], "outcome": "The top is a saddle that was converged on DFT's forces, with a negative curvature along its mode. DFT relaxations from its two sides gave the structures before and after it. Those could stop at 0.05 eV/Å, so either may be a shelf and no true minimum.", "top_above_the_reactants_eV": {"rev-vdW-DF2": 0.35, "r²SCAN+rVV10": 0.27, "optB88-vdW": 0.44, "RPBE": 0.37, "range": "0.17 eV, 48% of their mean size (0.17 eV without RPBE)"}, "reaction_energy_eV": {"rev-vdW-DF2": -0.66, "r²SCAN+rVV10": -0.83, "optB88-vdW": -0.6, "RPBE": -0.66, "range": "0.23 eV, 33% of their mean size (0.23 eV without RPBE)", "signs": "agree"}, "rates": {"about": "By transition-state theory, at kT/h over the highest in free energy of the top and the two sides, with no tunnelling, diffusion or count of equivalent paths. Where two fragments meet, a constant is per site, and is to be multiplied by both coverages. The adsorbate's atoms vibrate harmonically on a rigid slab, with imaginary modes and those under 50 cm⁻¹ raised to that, which understates the entropy of what is loosely bound.", "°C": [200, 300, 400], "forward": {"rev-vdW-DF2_zero_point_change_to_the_top_eV": -0.14, "rev-vdW-DF2_prefactor_over_the_top_at_300_°C_per_s": "6.9e+12", "log10_rate_constant_per_s": {"rev-vdW-DF2": [10.5, 11.0, 11.3], "r²SCAN+rVV10": [11.3, 11.6, 11.9], "optB88-vdW": [9.6, 10.2, 10.6], "RPBE": [10.4, 10.8, 11.2], "range": [1.7, 1.4, 1.3], "range_without_RPBE": [1.7, 1.4, 1.3]}}, "backward": {"rev-vdW-DF2_zero_point_change_to_the_top_eV": -0.02, "rev-vdW-DF2_prefactor_over_the_top_at_300_°C_per_s": "1.2e+13", "log10_rate_constant_per_s": {"rev-vdW-DF2": [2.4, 4.3, 5.7], "r²SCAN+rVV10": [1.4, 3.5, 5.0], "optB88-vdW": [2.2, 4.2, 5.5], "RPBE": [2.3, 4.2, 5.6], "range": [1.0, 0.8, 0.7], "range_without_RPBE": [1.0, 0.8, 0.7]}}}, "in_rev-vdW-DF2": {"apart": {"CCHCHCHO*": "C to 3 W; C to 1 W (×3); O to 2 W", "CCHCHCO*": "C to 3 W (×2); C to 1 W (×2); O to 2 W", "H*": "H to 3 W"}, "along_the_path": {"before": {"eV_against_the_top_on_the_structures_mesh": -0.21, "parting_C6–H7_Å": 1.17, "bonded": "C to 3 W (×2); C to 1 W (×2); H to 1 W; O to 2 W"}, "top": {"eV_against_the_top_on_the_structures_mesh": 0.0, "parting_C6–H7_Å": 1.48, "bonded": "C to 4 W; C to 1 W (×2); C to 3 W; H to 1 W; O to 2 W"}, "after": {"eV_against_the_top_on_the_structures_mesh": -0.97, "parting_C6–H7_Å": 3.17, "bonded": "C to 3 W (×2); C to 1 W (×2); H to 3 W; O to 2 W"}}, "at_the_top": {"bonds_to_the_slab_Å": {"C1–W(s)": [2.02, 2.19, 2.42, 2.63], "C2–W(s)": [2.38], "C4–W(s)": [2.49], "C6–W(s)": [2.13, 2.48, 2.58], "H7–W(s)": [1.83], "O8–W(s)": [2.18, 2.19]}, "own_bonds_Å": {"C1–C2": 1.43, "C2–H3": 1.09, "C2–C4": 1.41, "C4–H5": 1.09, "C4–C6": 1.45, "C6–O8": 1.38}, "bader_charge_e": -2.07, "bader_charges_e": {"C1": -0.94, "C2": -0.09, "H3": 0.07, "C4": -0.11, "H5": 0.07, "C6": 0.12, "H7": -0.1, "O8": -1.1}, "work_function_eV": {"clean": 5.02, "with_it": 4.58}, "d_band_centre_of_the_bonded_atoms_when_clean_eV": 0.0, "largest_move_of_a_slab_atom_Å": 0.2, "wavenumbers_cm-1": "856i 138 221 240 308 379 394 411 445 518 579 695 749 792 864 1005 1089 1134 1206 1354 1381 1648 3056 3080", "structure_Å": "C1 0.00 0.00 1.32; C2 0.56 0.79 2.37; H3 1.33 0.40 3.04; C4 0.15 2.14 2.46; H5 0.60 2.84 3.17; C6 -0.96 2.56 1.64; H7 -2.22 1.80 1.83; O8 -1.35 3.88 1.71; W(s) -1.01 -1.17 0.02; W(s) -1.85 1.40 0.08; W(s) 1.75 -1.05 0.04; W(s) 0.94 1.60 0.16; W(s) -0.02 4.17 0.00; W(s) -2.79 4.15 0.07"}}, "run_times": ["a search for a fragment's poses with the learned potential PET-MAD (72 atoms): 503 s on 16 vCPUs (Intel Xeon).", "a search for a step's saddles with the learned potential PET-MAD (72 atoms): 424 s on 16 vCPUs (Intel Xeon).", "rev-vdW-DF2 search for a saddle and its ends in our DFT code, with the learned potential PET-MAD choosing the steps (72 atoms): 3,789 s on 16 vCPUs (Intel Xeon).", "rev-vdW-DF2 relaxation of a slab in our DFT code (64 atoms): 78 s on 16 vCPUs (Intel Xeon).", "rev-vdW-DF2 single point on a slab in our DFT code, with a search for lower electronic states, 3 runs (64 to 72 atoms): 35 to 337 s each on 16 vCPUs (AMD EPYC).", "r²SCAN+rVV10 single point on a slab in our DFT code, with a search for lower electronic states, 2 runs (64 to 72 atoms): 196 to 487 s each on 16 vCPUs (Intel Xeon).", "optB88-vdW single point on a slab in our DFT code, with a search for lower electronic states, 2 runs (64 to 72 atoms): 50 to 75 s each on 16 vCPUs (AMD EPYC).", "RPBE single point on a slab in our DFT code, with a search for lower electronic states, 2 runs (64 to 72 atoms): 36 to 78 s each on 16 vCPUs (AMD EPYC, Intel Xeon).", "searches for saddles and their ends with a learned potential, and not DFT (72 atoms): 12 s on one shared H100.", "rev-vdW-DF2 force constants of an adsorbate by finite differences in our DFT code, 2 runs (72 atoms): 770 to 1,764 s each on 16 vCPUs (AMD EPYC, Intel Xeon)."]}